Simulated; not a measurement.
{"material": "amorphous TaYO₄ on monolayer WSe₂", "family": "amorphous insulators on monolayer channels", "design": {"channel": "WSe2", "host": "Y", "guest": "Ta", "share": 0.5, "nitrogen": 0}, "what": "one periodic stack of amorphous TaYO₄ and monolayer WSe₂, with two interfaces", "formula": "Ta19W12Y19H8O80Se24", "method": "A stack is periodic, with one perfect trigonal prismatic sheet of 12 formula units between the two faces of a film of the insulator. The film was melted and quenched alone by the learned potential PET-MAD, with every mass set to 25 u, and four hydrogens on each face, which extra anions balance (two H₂O in an oxide). Restraints kept it within 21 Å, the anions apart, and each hydrogen on an anion near its face. That potential, with D3's dispersion, laid the sheet on the film and set the stack's height. Then r²SCAN+rVV10 relaxed its atoms for up to about eight steps at Γ, and r²SCAN at one other k-point lined up the sheet and the film's middle by the potentials at their atoms. The insulator's edges are medians over 6 cells of the glass alone, which PET-MAD quenched and r²SCAN relaxed. They are from PBE0 with 1/ε∞ of exact exchange, in one snapshot of PET-MAD's zero-point and 300 K vibrations. The sheet is cut from the 2H crystal, as r²SCAN+rVV10 relaxes that. Its edges are the free sheet's in HSE06, each moved as spin–orbit coupling moves r²SCAN's. The code is our DFT code, but for the crystal, the spin–orbit shifts and the glass's ε∞, which are VASP's.", "check_against_measurements": {"summary": "This method failed its check, against 20 barriers for holes by photoemission on MoS₂ and WS₂ of one or more layers. A change of insulator was 1.31 eV off (root mean square), where 0.5 was allowed and predicting no change gives 1.28. The values were 1.0 eV off, and the worst, one each of TiO₂ and ZnO, 2.5 eV. Three changes of channel on silica were 0.95 eV off, against 0.57. Six conduction edges by internal photoemission were from 0.4 eV too low to 1.4 eV too high. These figures are from before hydrogen was tethered to the anions in the melt. The channel's gap, which the barrier for electrons subtracts, is unchecked, as are the density, the permittivity and the bonds.", "properties": {}}, "caveats": ["The barriers rest on the dipoles of the film's faces, which the potential and the assumed amount of hydrogen set, and the standard errors leave that out. The potential feels no long-range field, and nothing keeps a film unpolarised. So a stack's barriers are for the film's middle, between faces whose own can differ by 2 eV. An insulator that is grown on a sheet may meet it quite differently, and its screening of the sheet's gap isn't included.", "A stack has a gap if r²SCAN gives it over 0.3 eV at its one k-point. The others are averaged in, and the mean is unsound if they are the majority.", "By our own rule, a cell is partly crystallised if its cations' strongest Bragg peak is over half a perfect crystal's. Glassy ones have 0.15 to 0.4 of it, and some lie between.", "The hybrid's gaps of these glasses can miss those of real films by about 2 eV either way. Silica's is 9.9 eV against a measured 8.9 (Afanas'ev and Stesmans, 2000).", "The quick quench leaves defects in some films, such as molecules of water, or silicon with under four anions."], "this_stack": {"electron_barrier_ev": 1.557, "hole_barrier_ev": 2.609, "r2scan_gap_at_one_k_point_ev": 2.301}, "mean_of_all_stacks": {"electron_barrier_ev": 1.547, "hole_barrier_ev": 2.622, "percent_with_a_gap": 100.0}, "partly_crystallised": false, "strongest_bragg_peak_of_the_cations": 0.306, "closest_pair_across_without_hydrogen": {"atoms": "Se–O", "angstrom": 3.08}, "hydrogens_on_no_anion": 0, "oxygens_with_two_or_more_hydrogens": 0, "quench_ps": 14.1, "structure_from_learned_potential": {"lattice_angstrom": [[11.424, 0.0, 0.0], [-5.712, 9.894, 0.0], [0.0, 0.0, 27.292]], "sites_fractional": [["W", 0.1756, 0.671, 0.0611], ["Se", 0.8429, 0.3375, 0.9999], ["Se", 0.8412, 0.3373, 0.1216], ["W", 0.3414, 0.003, 0.0606], ["Se", 0.01, 0.6718, 0.0], ["Se", 0.0085, 0.6702, 0.1222], ["W", 0.1757, 0.1706, 0.0611], ["Se", 0.8443, 0.8383, 0.0005], ["Se", 0.8422, 0.8371, 0.122], ["W", 0.3417, 0.5038, 0.0607], ["Se", 0.0091, 0.1708, 0.0002], ["Se", 0.0092, 0.1711, 0.1222], ["W", 0.5086, 0.8378, 0.0607], ["Se", 0.1753, 0.5042, 0.0001], ["Se", 0.1757, 0.5041, 0.122], ["W", 0.5089, 0.3377, 0.0604], ["Se", 0.1753, 0.0041, 1.0], ["Se", 0.1765, 0.0047, 0.1222], ["W", 0.6765, 0.6718, 0.0604], ["Se", 0.3419, 0.3372, 0.9999], ["Se", 0.3434, 0.338, 0.1216], ["W", 0.8428, 0.0043, 0.0613], ["Se", 0.5089, 0.6707, 0.9998], ["Se", 0.5092, 0.6713, 0.1209], ["W", 0.6759, 0.1704, 0.0605], ["Se", 0.3419, 0.8366, 0.9997], ["Se", 0.3424, 0.8378, 0.1218], ["W", 0.8433, 0.5048, 0.0605], ["Se", 0.509, 0.1705, 0.9998], ["Se", 0.5085, 0.1702, 0.1206], ["W", 0.0101, 0.8379, 0.0614], ["Se", 0.6761, 0.5045, 0.9996], ["Se", 0.6763, 0.5054, 0.1204], ["W", 0.0089, 0.3375, 0.0611], ["Se", 0.6764, 0.0036, 0.9999], ["Se", 0.6753, 0.0043, 0.1219], ["Ta", 0.5492, 0.9456, 0.5739], ["O", 0.619, 0.7806, 0.258], ["O", 0.9263, 0.9855, 0.7976], ["Y", 0.315, 0.7418, 0.6469], ["Y", 0.9608, 0.5964, 0.6826], ["O", 0.3514, 0.821, 0.2538], ["Y", 0.0045, 0.1605, 0.454], ["Ta", 0.9985, 0.904, 0.6158], ["O", 0.2278, 0.641, 0.4099], ["O", 0.6361, 0.6622, 0.5662], ["Y", 0.8201, 0.6243, 0.5504], ["O", 0.3383, 0.0981, 0.5257], ["Y", 0.4399, 0.6583, 0.3957], ["O", 0.4512, 0.9063, 0.4441], ["O", 0.554, 0.5501, 0.429], ["O", 0.376, 0.6131, 0.4853], ["Y", 0.0797, 0.863, 0.3922], ["O", 0.544, 0.2053, 0.7128], ["O", 0.9959, 0.835, 0.5433], ["O", 0.4597, 0.2682, 0.312], ["O", 0.0091, 0.2471, 0.3817], ["O", 0.7824, 0.3386, 0.3026], ["O", 0.4555, 0.3239, 0.6498], ["O", 0.289, 0.9284, 0.3674], ["O", 0.7927, 0.0446, 0.3071], ["O", 0.7509, 0.6918, 0.4851], ["O", 0.8605, 0.4789, 0.5931], ["O", 0.8491, 0.9452, 0.6108], ["O", 0.76, 0.2514, 0.7728], ["O", 0.1848, 0.877, 0.4703], ["O", 0.72, 0.4424, 0.4894], ["O", 0.6181, 0.862, 0.7956], ["O", 0.1857, 0.2054, 0.4969], ["O", 0.0523, 0.9919, 0.677], ["O", 0.2938, 0.3059, 0.579], ["Ta", 0.664, 0.9776, 0.4652], ["Y", 0.8718, 0.5421, 0.3387], ["O", 0.1094, 0.5772, 0.6325], ["O", 0.1017, 0.8145, 0.6388], ["O", 0.6124, 0.7939, 0.4436], ["O", 0.5227, 0.5276, 0.2247], ["O", 0.422, 0.6058, 0.7926], ["O", 0.5763, 0.1036, 0.3358], ["O", 0.6489, 0.0946, 0.6167], ["O", 0.7982, 0.0086, 0.4062], ["O", 0.3144, 0.0725, 0.6491], ["O", 0.0359, 0.9824, 0.4524], ["Y", 0.6648, 0.3119, 0.6464], ["Ta", 0.4635, 0.0302, 0.3922], ["O", 0.9418, 0.4309, 0.3874], ["O", 0.4776, 0.3848, 0.7567], ["Y", 0.4361, 0.3602, 0.378], ["O", 0.4658, 0.8256, 0.3461], ["O", 0.7399, 0.6863, 0.8038], ["O", 0.2308, 0.4896, 0.5692], ["O", 0.7492, 0.4952, 0.6952], ["Ta", 0.7241, 0.5507, 0.4364], ["Ta", 0.3526, 0.1808, 0.5923], ["O", 0.576, 0.1241, 0.2414], ["Ta", 0.1407, 0.9906, 0.5069], ["O", 0.7495, 0.7585, 0.336], ["Y", 0.2433, 0.7328, 0.324], ["Ta", 0.8387, 0.9444, 0.3484], ["Ta", 0.2636, 0.4009, 0.5155], ["O", 0.9173, 0.1492, 0.7019], ["O", 0.364, 0.8571, 0.5727], ["O", 0.5873, 0.842, 0.5265], ["Y", 0.5678, 0.936, 0.2799], ["O", 0.6998, 0.5145, 0.2856], ["Y", 0.6476, 0.5818, 0.7342], ["O", 0.9654, 0.2957, 0.5723], ["O", 0.5988, 0.0657, 0.5185], ["Y", 0.8046, 0.2177, 0.3626], ["Y", 0.8592, 0.1458, 0.6266], ["Ta", 0.6145, 0.628, 0.2845], ["O", 0.7586, 0.8565, 0.8902], ["Ta", 0.0262, 0.4804, 0.5755], ["Ta", 0.683, 0.7575, 0.6378], ["O", 0.5858, 0.339, 0.2128], ["O", 0.042, 0.7735, 0.7329], ["O", 0.321, 0.5866, 0.6854], ["O", 0.8537, 0.3188, 0.6709], ["O", 0.6643, 0.4285, 0.3835], ["O", 0.015, 0.9895, 0.3505], ["O", 0.142, 0.0522, 0.5789], ["O", 0.5514, 0.8212, 0.625], ["Ta", 0.5675, 0.6591, 0.5013], ["Ta", 0.1838, 0.9152, 0.7017], ["O", 0.0679, 0.5963, 0.5223], ["Y", 0.2604, 0.7306, 0.4847], ["O", 0.0542, 0.7278, 0.3288], ["O", 0.3104, 0.8601, 0.705], ["O", 0.4819, 0.5504, 0.331], ["Ta", 0.6087, 0.2945, 0.2776], ["Ta", 0.4033, 0.2405, 0.7149], ["O", 0.2476, 0.3102, 0.7055], ["O", 0.1637, 0.5127, 0.3255], ["O", 0.4543, 0.4607, 0.5119], ["Ta", 0.7652, 0.851, 0.8202], ["O", 0.8937, 0.6651, 0.409], ["O", 0.124, 0.3876, 0.4713], ["Y", 0.2394, 0.4806, 0.7511], ["O", 0.0526, 0.2925, 0.7763], ["O", 0.7376, 0.7971, 0.701], ["O", 0.8244, 0.0627, 0.4991], ["O", 0.2494, 0.0786, 0.7447], ["O", 0.8406, 0.7184, 0.6241], ["Ta", 0.9159, 0.3005, 0.7358], ["O", 0.2863, 0.4258, 0.3951], ["O", 0.5411, 0.2571, 0.5747], ["O", 0.5559, 0.5844, 0.6594], ["Y", 0.3452, 0.445, 0.6407], ["Y", 0.5552, 0.2205, 0.4951], ["O", 0.4432, 0.1713, 0.4209], ["Ta", 0.1226, 0.4432, 0.3882], ["Y", 0.0655, 0.1203, 0.7421], ["O", 0.6636, 0.1311, 0.4285], ["O", 0.0415, 0.4905, 0.7336], ["H", 0.4929, 0.5715, 0.2018], ["H", 0.3185, 0.8279, 0.2221], ["H", 0.5623, 0.4112, 0.2109], ["H", 0.5595, 0.1318, 0.2071], ["H", 0.5314, 0.7741, 0.7924], ["H", 0.6731, 0.2285, 0.7573], ["H", 0.4454, 0.5784, 0.8226], ["H", 0.761, 0.9267, 0.9102]]}, "structure_after_r2scan": {"lattice_angstrom": [[11.424, 0.0, 0.0], [-5.712, 9.894, 0.0], [0.0, 0.0, 27.292]], "sites_fractional": [["W", 0.2105, 0.6816, 0.0557], ["Se", 0.8775, 0.3488, 0.9944], ["Se", 0.8765, 0.3483, 0.117], ["W", 0.3768, 0.0146, 0.0553], ["Se", 0.0439, 0.6821, 0.9946], ["Se", 0.0438, 0.6814, 0.117], ["W", 0.2106, 0.1818, 0.0557], ["Se", 0.8785, 0.8486, 0.9946], ["Se", 0.8771, 0.8481, 0.1172], ["W", 0.3768, 0.5148, 0.0556], ["Se", 0.0438, 0.1818, 0.9946], ["Se", 0.044, 0.1818, 0.117], ["W", 0.5434, 0.8485, 0.0554], ["Se", 0.2101, 0.5148, 0.9945], ["Se", 0.2104, 0.5149, 0.117], ["W", 0.5442, 0.349, 0.0556], ["Se", 0.2099, 0.0149, 0.9945], ["Se", 0.2111, 0.0154, 0.117], ["W", 0.7112, 0.6823, 0.0554], ["Se", 0.3772, 0.3483, 0.9944], ["Se", 0.3773, 0.3484, 0.1168], ["W", 0.8776, 0.0147, 0.0559], ["Se", 0.5437, 0.6816, 0.9943], ["Se", 0.544, 0.6824, 0.1163], ["W", 0.7109, 0.182, 0.0554], ["Se", 0.3766, 0.8479, 0.9942], ["Se", 0.3772, 0.8487, 0.1168], ["W", 0.877, 0.5151, 0.0556], ["Se", 0.5438, 0.1821, 0.9943], ["Se", 0.5436, 0.181, 0.1161], ["W", 0.044, 0.8486, 0.056], ["Se", 0.7107, 0.5154, 0.9942], ["Se", 0.7111, 0.5162, 0.1166], ["W", 0.0435, 0.3483, 0.0558], ["Se", 0.711, 0.0151, 0.9946], ["Se", 0.7103, 0.0151, 0.1167], ["Ta", 0.5364, 0.9372, 0.5764], ["O", 0.6055, 0.7798, 0.2601], ["O", 0.9304, 0.9867, 0.8], ["Y", 0.2988, 0.7354, 0.6475], ["Y", 0.9446, 0.5924, 0.6839], ["O", 0.3398, 0.8255, 0.2566], ["Y", 0.9931, 0.1574, 0.4562], ["Ta", 0.9876, 0.9004, 0.6175], ["O", 0.2158, 0.6354, 0.4115], ["O", 0.6237, 0.656, 0.569], ["Y", 0.8072, 0.6195, 0.5527], ["O", 0.3269, 0.0943, 0.5274], ["Y", 0.4284, 0.6528, 0.3977], ["O", 0.4394, 0.8991, 0.4466], ["O", 0.5421, 0.5439, 0.4306], ["O", 0.3634, 0.6073, 0.4873], ["Y", 0.0671, 0.859, 0.3941], ["O", 0.535, 0.1935, 0.7134], ["O", 0.9829, 0.831, 0.5454], ["O", 0.454, 0.2684, 0.3113], ["O", 0.9952, 0.2419, 0.3836], ["O", 0.7681, 0.3344, 0.304], ["O", 0.4465, 0.3177, 0.6518], ["O", 0.2765, 0.9223, 0.37], ["O", 0.7823, 0.0431, 0.3087], ["O", 0.7375, 0.6847, 0.4873], ["O", 0.8452, 0.4725, 0.5948], ["O", 0.8365, 0.9387, 0.6134], ["O", 0.7551, 0.2509, 0.7753], ["O", 0.1721, 0.8712, 0.4725], ["O", 0.7084, 0.4366, 0.4912], ["O", 0.626, 0.8796, 0.7937], ["O", 0.1745, 0.2029, 0.499], ["O", 0.0435, 0.9895, 0.6786], ["O", 0.2847, 0.3015, 0.581], ["Ta", 0.6529, 0.9728, 0.4678], ["Y", 0.8605, 0.5387, 0.3409], ["O", 0.0931, 0.572, 0.6338], ["O", 0.0893, 0.8095, 0.6405], ["O", 0.6004, 0.7881, 0.4459], ["O", 0.5152, 0.5286, 0.2253], ["O", 0.4416, 0.5999, 0.781], ["O", 0.5646, 0.091, 0.3404], ["O", 0.6372, 0.0863, 0.619], ["O", 0.782, 0.0046, 0.4079], ["O", 0.3032, 0.067, 0.651], ["O", 0.0261, 0.9805, 0.4543], ["Y", 0.6545, 0.3073, 0.6479], ["Ta", 0.4503, 0.0236, 0.3955], ["O", 0.9287, 0.4258, 0.3896], ["O", 0.4737, 0.3691, 0.7608], ["Y", 0.4258, 0.3561, 0.3784], ["O", 0.4516, 0.8163, 0.3476], ["O", 0.7321, 0.6877, 0.8065], ["O", 0.2164, 0.4837, 0.5712], ["O", 0.734, 0.4891, 0.6973], ["Ta", 0.7121, 0.5448, 0.4383], ["Ta", 0.3428, 0.1761, 0.5943], ["O", 0.5705, 0.1287, 0.2435], ["Ta", 0.1292, 0.9861, 0.5089], ["O", 0.7387, 0.7568, 0.3374], ["Y", 0.2315, 0.7283, 0.3258], ["Ta", 0.8272, 0.943, 0.3503], ["Ta", 0.2516, 0.3979, 0.5173], ["O", 0.9153, 0.1518, 0.7029], ["O", 0.3505, 0.8489, 0.5737], ["O", 0.5772, 0.8363, 0.5288], ["Y", 0.5552, 0.9361, 0.2826], ["O", 0.6925, 0.5163, 0.2859], ["Y", 0.6305, 0.5752, 0.7391], ["O", 0.9514, 0.2899, 0.5735], ["O", 0.5876, 0.0585, 0.5213], ["Y", 0.7893, 0.2127, 0.365], ["Y", 0.8482, 0.1408, 0.6285], ["Ta", 0.6036, 0.6288, 0.2858], ["O", 0.752, 0.8642, 0.89], ["Ta", 0.0112, 0.4745, 0.5771], ["Ta", 0.6722, 0.7511, 0.6413], ["O", 0.5807, 0.3454, 0.2099], ["O", 0.0283, 0.7683, 0.7347], ["O", 0.3044, 0.5789, 0.685], ["O", 0.8451, 0.3158, 0.6723], ["O", 0.6536, 0.4238, 0.3849], ["O", 0.003, 0.987, 0.3531], ["O", 0.1326, 0.0477, 0.581], ["O", 0.5388, 0.8121, 0.627], ["Ta", 0.556, 0.6542, 0.5037], ["Ta", 0.1709, 0.9089, 0.7036], ["O", 0.0538, 0.5911, 0.5242], ["Y", 0.2472, 0.7244, 0.4864], ["O", 0.0425, 0.724, 0.3312], ["O", 0.2965, 0.8522, 0.7066], ["O", 0.4715, 0.5471, 0.3321], ["Ta", 0.6034, 0.3056, 0.2754], ["Ta", 0.3969, 0.2319, 0.7168], ["O", 0.245, 0.3113, 0.7086], ["O", 0.1495, 0.5076, 0.3266], ["O", 0.4428, 0.4565, 0.5143], ["Ta", 0.7646, 0.8559, 0.8205], ["O", 0.8814, 0.6617, 0.4111], ["O", 0.1127, 0.3846, 0.4726], ["Y", 0.2333, 0.4805, 0.7518], ["O", 0.0479, 0.2939, 0.7771], ["O", 0.7266, 0.7932, 0.7045], ["O", 0.8135, 0.055, 0.5014], ["O", 0.2399, 0.0728, 0.7466], ["O", 0.8295, 0.7133, 0.6269], ["Ta", 0.9092, 0.3006, 0.7369], ["O", 0.2744, 0.4209, 0.3962], ["O", 0.5312, 0.2503, 0.5765], ["O", 0.5452, 0.5783, 0.6634], ["Y", 0.338, 0.441, 0.6423], ["Y", 0.546, 0.2151, 0.4969], ["O", 0.4307, 0.1667, 0.4226], ["Ta", 0.1099, 0.4384, 0.3892], ["Y", 0.0619, 0.1217, 0.7436], ["O", 0.6505, 0.1283, 0.4325], ["O", 0.0321, 0.4899, 0.7345], ["H", 0.4844, 0.5725, 0.2028], ["H", 0.3051, 0.8445, 0.2274], ["H", 0.5523, 0.4145, 0.2081], ["H", 0.5538, 0.132, 0.2089], ["H", 0.545, 0.7975, 0.7828], ["H", 0.6667, 0.2236, 0.7602], ["H", 0.4622, 0.5827, 0.8136], ["H", 0.7588, 0.9396, 0.9082]]}, "definitions": "The barrier for holes is the channel's valence edge less the insulator's, and that for electrons is the insulator's conduction edge less the channel's. By our own rule, the glass's valence edge passes over one filled level for every 20 anions, which in oxides usually puts it 0.2 to 0.7 eV under the highest, and with nitrogen can put it further. Its conduction edge passes over up to as many empty levels that are spread over fewer than ten atoms.", "run_times": ["r²SCAN and HSE06 on the channel in our DFT code, 2 runs (3 to 12 atoms): 24 to 45 s each on 16 vCPUs (AMD EPYC, Intel Xeon).", "melt, quench and vibrations of the glass with PET-MAD, 6 runs (96 atoms): 1,339 to 1,531 s each on 4 vCPUs (AMD EPYC).", "r²SCAN relaxation of the glass in our DFT code, 6 runs (96 atoms): 94 to 526 s each on 16 vCPUs (AMD EPYC, Intel Xeon).", "levels of the glass in our DFT code, once with HSE06 and twice with dielectric-dependent PBE0, 6 runs (96 atoms): 187 to 313 s each on 16 vCPUs (AMD EPYC, Intel Xeon).", "melt and quench of the film with PET-MAD, 16 runs (126 atoms): 1,295 to 3,818 s each on 4 vCPUs (AMD EPYC).", "relaxation of the sheet on the film with PET-MAD and D3, 16 runs (162 atoms): 469 to 949 s each on 4 vCPUs (AMD EPYC).", "r²SCAN+rVV10 relaxation of the stack in our DFT code, 16 runs (162 atoms): 74 to 158 s each on 16 vCPUs (AMD EPYC)."]}